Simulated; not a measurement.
{"formula": "La2Ir4SnSb3", "space_group": "P-4m2", "property": "relaxed structure and formation energy", "method": {"name": "r²SCAN", "program": "our DFT code", "known_error": "On compounds other than oxides and halides in our tests, it missed measured formation enthalpies by 0.06 eV per atom and volumes by 1.6% on average. Its competing phases and elements may have used any of our builds. Put on one zero, their energies agreed within 0.13 meV per atom in nine of ten, but about one magnetic run in fifty ended in another state."}, "notes": ["A learned potential took the relaxation's first steps, and DFT finished it. No distortion of lower symmetry was looked for, except any that an order of spins or orbitals brings, so the crystal may be unstable against one.", "The values with spin–orbit coupling rest on a further run, with no atom moved. All the others leave it out. In our tests on six compounds, our DFT code and VASP differed by 0.01 eV per atom on average in the coupling's effect on the formation energy.", "The hull is built from a list of measured and predicted phases of these elements, in the same method. Most of those were relaxed by a learned potential and then loosely by DFT, which in a few left the potential's cell as it was.", "In our tests the cohesive energies of 22 transition metals missed by 0.4 eV per atom on average, and a compound carries its elements' errors in proportion.", "The states at the Fermi level are averaged over about 0.1 eV.", "A label such as Ir1 counts that element's sites, in the structure's order.", "Our list of phases has no other structure of this formula, so none was compared.", "r²SCAN puts grey tin, the reference for Sn, about 0.1 eV per atom too far below white tin, the metal (against the real difference in Mehl et al., arXiv:2010.07168). So a metal's formation energy can be about 0.1 eV too high for each Sn atom, as our fit to measured intermetallics also finds, with a wide scatter. That changes its energy above the hull only where elemental Sn is a competing phase."], "values": {"formation_energy_eV_per_atom": -0.744, "energy_above_hull_meV_per_atom": 12, "cohesive_energy_eV_per_atom": 5.47, "band_gap_eV": 0.0, "states_at_fermi_level_per_eV_per_atom": 0.62, "unenhanced_sommerfeld_coefficient_mJ_per_K2_per_mol_of_atoms": 1.46, "density_g_per_cm3": 11.7, "volume_Å3_per_atom": 21.73, "magnetic_order": "none", "formation_energy_with_spin_orbit_eV_per_atom": -0.725, "band_gap_with_spin_orbit_eV": 0.0, "states_at_fermi_level_with_spin_orbit_per_eV_per_atom": 0.59, "dimensions_of_bonding": 3, "is_polar": false, "nearest_neighbours_Å": {"Ir–Sb": 2.57, "Ir–Sn": 2.64, "La–Sb": 3.4}, "neighbours": {"La": "6 Sb (4 at 3.40 and 2 at 3.53 Å), 8 Ir (4 at 3.44 and 4 at 3.50 Å) and 2 Sn at 3.53 Å [1 more Sb at 4.15 Å]", "Ir1 and Ir2": "4 Sb at 2.67 Å, 4 Ir at 3.16 Å and 4 La at 3.50 Å", "Ir3": "3 Sb (1 at 2.57 and 2 at 2.64 Å), 2 Sn at 2.64 Å and 4 La at 3.44 Å", "Sn": "4 Ir at 2.64 Å, 4 Sb at 3.16 Å and 4 La at 3.53 Å [distorted cuboctahedron]", "Sb1": "4 Ir at 2.64 Å, 4 Sn at 3.16 Å and 4 La at 3.53 Å [distorted cuboctahedron]", "Sb2": "5 Ir (1 at 2.57 and 4 at 2.67 Å) and 4 La at 3.40 Å"}, "lowest_mixture_of_other_formulas": [{"formula": "LaIr2SnSb", "space_group": "P4/nmm", "share_of_atoms": 0.5, "formation_energy_eV_per_atom": -0.736, "structure_is_by_analogy": true}, {"formula": "La2Ir3Sb4", "space_group": "Pnma", "share_of_atoms": 0.45, "formation_energy_eV_per_atom": -0.86, "structure_is_from": "the Materials Project"}, {"formula": "Ir", "share_of_atoms": 0.05}], "energy_above_that_mixture_meV_per_atom": 12}, "structure": {"cell": {"a": 4.475, "c": 10.852}, "sites": [["La", "2g", 0, 0.5, 0.2478], ["Ir", "1a", 0, 0, 0], ["Ir", "1b", 0.5, 0.5, 0], ["Ir", "2g", 0, 0.5, 0.6287], ["Sn", "1c", 0.5, 0.5, 0.5], ["Sb", "1d", 0, 0, 0.5], ["Sb", "2g", 0, 0.5, 0.8656]], "relaxed_in": "r²SCAN", "before_relaxation": {"source": "a calculated one from the Alexandria database", "space_group": "P-4m2", "cell": {"a": 4.506, "c": 10.881}, "sites": [["La", "2g", 0, 0.5, 0.2469], ["Ir", "1a", 0, 0, 0], ["Ir", "1b", 0.5, 0.5, 0], ["Ir", "2g", 0, 0.5, 0.6291], ["Sn", "1c", 0.5, 0.5, 0.5], ["Sb", "1d", 0, 0, 0.5], ["Sb", "2g", 0, 0.5, 0.8661]]}}, "notes_on_the_results": {"notes": ["The formation energy is relative to double hcp La, fcc Ir, grey Sn and rhombohedral Sb.", "No lower state came from starting with parallel or opposed spins."]}, "run_times": {"relaxation_and_ground_state": ["The learned potential PET-MAD, first guess at the structure, which DFT may not use (10 atoms): 18 s on 4 vCPUs (AMD EPYC).", "Our DFT code, r²SCAN single point, 9 runs (10 atoms): from 15 s (256 k-points, light settings) to 36 s (196 k-points, spin-polarised, light settings) on 4 vCPUs (AMD EPYC), summing to 3.8 min.", "Our DFT code, r²SCAN single point, 3 runs (20 atoms, spin-polarised, light settings): from 33 s (100 k-points) to 44 s (128 k-points) on 16 vCPUs (AMD EPYC), summing to 1.9 min.", "Our DFT code, r²SCAN relaxation (10 atoms, 196 k-points, 5 steps): 13 s on 16 vCPUs (AMD EPYC).", "Our DFT code, r²SCAN single point with band energies (10 atoms, 196 k-points, bands at 121 k-points): 16 s on 16 vCPUs (AMD EPYC).", "Our DFT code, r²SCAN single point with density of states (10 atoms, 147 k-points, 1,176-point k-mesh for the density of states): 14 s on 16 vCPUs (AMD EPYC).", "Our DFT code, r²SCAN+SOC single point with density of states (10 atoms, 147 k-points, 1,176-point k-mesh for the density of states): 51 s on 16 vCPUs (AMD EPYC).", "Together these used 73 vCPU-minutes."]}}